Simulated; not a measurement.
{"formula": "Nd4Ni7In8", "space_group": "Cmmm", "property": "electric field gradients and quadrupole couplings", "method": {"name": "r²SCAN", "program": "our DFT code", "known_error": "In our tests on 74 crystals, 83 quadrupole couplings of various elements lay typically 10% from the measured ones, and within 25% four times in five, though small ones can be far off."}, "notes": ["The gradients are for atoms at rest. Vzz is the tensor's principal value of largest size. A coupling is the size of eQVzz/h, for the isotope's tabulated quadrupole moment Q (Stone, IAEA, INDC(NDS)-0833, 2021). A site's number counts its element's sites in the structure's order.", "Spin–orbit coupling is left out, which can move the gradients at and beside In. In our tests it moved some heavy elements' by next to nothing, and Bi's in Bi₂Se₃ by over half.", "The gradient at Ni1, Ni2, Ni3 and Ni4 is less sure than the known error says. In our repeats of gradients over 0.3 × 10²¹ V/m² that passed our other checks, our DFT code's and VASP's sizes differed by over a quarter at 17 of 48 sites of Ni and 12 of 44 of Ir, against 4% of all others.", "In our tests on five metals of lanthanides with 4f in the core, each relaxed in both codes, our DFT code's and VASP's gradients at atoms other than the lanthanide and Pt differed by up to a quarter, and small ones and their asymmetries by more.", "Any hyperfine field from the 4f moments of Nd is left out.", "The remaining notes are on the crystal's structure and ground state.", "Nd is calculated as trivalent, with its 4f electrons held in the core, so their moment and levels are left out. Its PAW file is pslibrary's, regenerated with an added f projector that was set by agreement with VASP."], "caution": "Some of these results are doubtful; see the notes after them.", "values": {"sites": {"Nd1": {"Vzz_1e21_V_per_m2": null}, "Nd2": {"Vzz_1e21_V_per_m2": null}, "Nd3": {"Vzz_1e21_V_per_m2": null}, "Ni1": {"Vzz_1e21_V_per_m2": 1.84, "asymmetry": 0.39, "isotope": "61Ni", "quadrupole_coupling_size_MHz": 7.2, "highest_NQR_line_MHz": 3.69}, "Ni2": {"Vzz_1e21_V_per_m2": 3.12, "asymmetry": 0.56, "isotope": "61Ni", "quadrupole_coupling_size_MHz": 12.2, "highest_NQR_line_MHz": 6.43}, "Ni3": {"Vzz_1e21_V_per_m2": 4.03, "asymmetry": 0.16, "isotope": "61Ni", "quadrupole_coupling_size_MHz": 15.8, "highest_NQR_line_MHz": 7.94}, "Ni4": {"Vzz_1e21_V_per_m2": -1.57, "asymmetry": 0.5, "isotope": "61Ni", "quadrupole_coupling_size_MHz": 6.16, "highest_NQR_line_MHz": 3.21}, "In1": {"Vzz_1e21_V_per_m2": -14.8, "asymmetry": 0.39, "Vzz_axis": "along a", "isotope": "115In", "quadrupole_coupling_size_MHz": 276, "highest_NQR_line_MHz": 45.4}, "In2": {"Vzz_1e21_V_per_m2": -9.84, "asymmetry": 0.86, "Vzz_axis": "along b", "isotope": "115In", "quadrupole_coupling_size_MHz": 184, "highest_NQR_line_MHz": 28.7}, "In3": {"Vzz_1e21_V_per_m2": 11.2, "asymmetry": 1.0, "isotope": "115In", "quadrupole_coupling_size_MHz": 208, "highest_NQR_line_MHz": 31.7}, "In4": {"Vzz_1e21_V_per_m2": 18.0, "asymmetry": 0.29, "Vzz_axis": "along b", "isotope": "115In", "quadrupole_coupling_size_MHz": 336, "highest_NQR_line_MHz": 55.6}, "In5": {"Vzz_1e21_V_per_m2": -6.06, "asymmetry": 0.63, "Vzz_axis": "along a", "isotope": "115In", "quadrupole_coupling_size_MHz": 113, "highest_NQR_line_MHz": 18.2}, "In6": {"Vzz_1e21_V_per_m2": 10.4, "asymmetry": 0.76, "Vzz_axis": "at 88° to its shortest bond (to Ni)", "isotope": "115In", "quadrupole_coupling_size_MHz": 194, "highest_NQR_line_MHz": 30.8}, "In7": {"Vzz_1e21_V_per_m2": 11.2, "asymmetry": 0.67, "Vzz_axis": "at 74° to its shortest bond (to Ni)", "isotope": "115In", "quadrupole_coupling_size_MHz": 210, "highest_NQR_line_MHz": 33.6}}}, "structure": {"cell": {"a": 14.598, "b": 23.957, "c": 4.337}, "sites": [["Nd", "4g", 0.3164, 0, 0], ["Nd", "4j", 0, 0.105, 0.5], ["Nd", "8p", 0.1714, 0.3238, 0], ["Ni", "4h", 0.123, 0, 0.5], ["Ni", "8p", 0.1388, 0.1531, 0], ["Ni", "8p", 0.1447, 0.0539, 0], ["Ni", "8q", 0.0956, 0.4051, 0.5], ["In", "2a", 0, 0, 0], ["In", "2c", 0.5, 0, 0.5], ["In", "4i", 0, 0.2213, 0], ["In", "4i", 0, 0.4134, 0], ["In", "4j", 0, 0.3106, 0.5], ["In", "8q", 0.1587, 0.2158, 0.5], ["In", "8q", 0.225, 0.0937, 0.5]], "relaxed_in": "r²SCAN", "starting_structure": "a calculated one from the Materials Project"}, "ground_state": {"method": "r²SCAN", "program": "our DFT code", "energy_above_hull_meV_per_atom": 4, "magnetic_order_without_4f_moments": "none"}, "notes_on_the_results": {"notes": ["In 10²¹ V/m², Vzz comes out as +1.74 (asymmetry 0.48) at Nd1, +7.06 (asymmetry 0.33) at Nd2 and +4.37 (asymmetry 0.66) at Nd3. That isn't given as a value, since the 4f electrons are frozen as a round shell, which leaves out their own gradient.", "By Löwdin's projections, In1's p orbital along the axis of Vzz holds 0.94 electrons, and the two across it 0.83 each on average; In4's p orbital along the axis of Vzz holds 0.66 electrons, and the two across it 0.87 each on average; In7's p orbital along the axis of Vzz holds 0.76 electrons, and the two across it 0.90 each on average. These counts move charge from anions to cations, so they compare only between sites with like neighbours, and to about 0.03 electron. In our tests such counts followed large changes of a gradient, but not always those of about 10%.", "At Ni1, Ni2, Ni3 and Ni4, a coarser mesh of k-points may change the gradient by up to a quarter, or by 0.04 × 10²¹ V/m² where it is small.", "Where the asymmetry is near 1, Vzz's sign and axis say little."]}, "run_times": {"this_property": ["Our DFT code, r²SCAN single point with electric field gradients, 2 runs (38 atoms): 82 s (144 k-points) and 95 s (90 k-points) on 16 vCPUs.", "Our DFT code, r²SCAN single point (38 atoms, 144 k-points): 4.3 min on 16 vCPUs (Intel Xeon).", "Together these used 1.9 vCPU-hours."]}}